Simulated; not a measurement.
{"formula": "SrLa2Mn6Ge6", "space_group": "I4/mmm", "property": "magnetic ground state among collinear orders", "method": {"name": "r²SCAN", "program": "dft", "known_error": "On metals of V to Ni other than oxides and halides in our tests, it told rightly whether a magnet has a net moment or is an antiferromagnet in 82 of 96, made strong magnets' net moments 14% too large on average, and gave moments to 13 of 22 that have no magnetic order. Its competing phases and elements may have used any of our builds. Put on one zero, their energies agreed within 0.13 meV per atom in nine of ten, but about one magnetic run in fifty ended in another state."}, "notes": ["The moments are spins alone, and a site's is that within a sphere whose radius is about 0.4 of its atom's shortest bond.", "A label such as Mn1 counts that element's sites, in the structure's order.", "Plain r²SCAN's moments in the antiferromagnetic metals that we tested were about right where the measured ones are large, but 1 to 2 μB too high where those are about 2 μB or less. Plain r²SCAN also gives moments, small or large, to many metals that have no magnetic order.", "r²SCAN's large moments on Mn made several metals' volumes over 5% too large in our tests."], "caution": "Some of these results are doubtful; see the notes after them.", "structure": {"cell": {"a": 4.264, "c": 32.855}, "sites": [["Sr", "2a", 0, 0, 0], ["La", "4e", 0, 0, 0.3329], ["Mn", "4d", 0, 0.5, 0.25], ["Mn", "8g", 0, 0.5, 0.0857], ["Ge", "4e", 0, 0, 0.1286], ["Ge", "4e", 0, 0, 0.2073], ["Ge", "4e", 0, 0, 0.4574]], "relaxed_in": "r²SCAN", "starting_structure": "a calculated one, made by putting other elements into a structure from the Materials Project or the Crystallography Open Database and relaxing it with the learned potential PET-OMat"}, "values": {"magnetic_order": "antiferromagnetic", "kind_of_order_is_decided_in_this_method": true, "net_moment_μB_per_formula_unit": 0.0, "site_moments_μB": {"Mn1": [3.69, -3.69], "Mn2": [3.74, -3.74]}, "list_of_orders": [{"order": "the ground state's order (spins opposed in all of the Mn1–Mn1 pairs at 3.03 Å, all of the Mn2–Mn2 pairs at 3.03 Å, all of the Mn1–Mn2 pairs at 5.54 Å and none of the Mn2–Mn2 pairs at 5.58 Å)", "energy_meV_per_magnetic_atom": -110}, {"order": "spins opposed in all of the Mn1–Mn1 pairs at 3.03 Å, all of the Mn2–Mn2 pairs at 3.03 Å, all of the Mn1–Mn2 pairs at 5.54 Å and all of the Mn2–Mn2 pairs at 5.58 Å", "energy_meV_per_magnetic_atom": -108}, {"order": "spins opposed in all of the Mn1–Mn1 pairs at 3.03 Å, all of the Mn2–Mn2 pairs at 3.03 Å, half of the Mn1–Mn2 pairs at 5.54 Å and none of the Mn2–Mn2 pairs at 5.58 Å", "energy_meV_per_magnetic_atom": -106}, {"order": "parallel spins", "energy_meV_per_magnetic_atom": 0}]}, "ground_state": {"method": "r²SCAN", "program": "dft", "energy_above_hull_meV_per_atom": 4}, "notes_on_the_results": {"notes": ["By their coarse meshes of k-points, the list's energies can be several meV off.", "Spins are opposed in all of the Mn1–Mn1 pairs at 3.01 Å and in all of the Mn2–Mn2 pairs at 3.01 Å.", "This is the lowest state found from 22 collinear starts. The list's distances and energies, per Mn, are from rougher runs with fewer k-points, on the structure relaxed from parallel spins. With the two compared states relaxed and with the full k-points, this state lies 124 meV per Mn below parallel spins. The list leaves out further states, from −104 up."]}}